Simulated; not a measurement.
{"formula": "YTiO3F", "space_group": "C2/m", "property": "lattice thermal conductivity", "of": {"temperature_K": 600}, "method": {"name": "the phonons' Boltzmann equation with three-phonon, four-phonon and isotope scattering, and wave-like tunnelling between branches, on forces from r²SCAN", "program": "The DFT code, phono3py 4.13 and FourPhonon 1.3, with our own scripts for the force constants", "known_error": "In our test of r²SCAN near 300 K on 7 crystals with such strongly damped phonons, it was typically a factor of 1.4 from the measured value, and mostly too low."}, "notes": ["The crystal is taken as perfectly ordered, and any mixing of its elements on one kind of site, as in a solid solution, would usually lower the conductivity, and greatly if their masses differ widely.", "The conductivity is a mean over directions, for the perfect lattice as it is at 0 K, whether or not that survives to this temperature.", "The force constants were fitted to the forces in 118 randomly displaced supercells, with Born charges found by perturbation theory with r²SCAN.", "The strongest bonds set the cubic forces' share, which says little of a loosely held atom.", "The carriers' medians are weighted by the heat that each mode carries, and that of the free path needn't be the product of the other two. These medians follow whichever modes still carry the heat, so more scattering can raise them.", "The carriers' speed along a direction is only its part that way, and the figures that name no direction are of the mean.", "Branches are counted from the lowest at each wavevector.", "The phonons' mesh has 750 wavevectors, and a listed mode's share of the heat is that of all its equivalent wavevectors together. The modes nearest Γ also stand for the longer waves that the mesh misses, so their shares, and those of the lowest frequencies, depend on the mesh.", "Tunnelling between branches is in the conductivity, and is left out of the shares of the heat and of the medians.", "An element's sites are numbered in the order in which the structure lists them.", "Wavevectors q are in the reciprocal axes of the conventional cell.", "The remaining notes are on the crystal's structure and ground state.", "In a wide-gap oxide of Ti, V, Nb, Ta, Mo or W, the gap in r²SCAN is typically 0 to 15% below the measured edge of absorption, by our tests."], "caution": "Some of these results are doubtful; see the notes after them.", "structure": {"cell": {"a": 9.974, "b": 3.73, "c": 9.06, "beta": 105.25}, "sites": [["Y", "4i", 0.2376, 0, 0.1812], ["Ti", "4i", 0.384, 0, 0.5801], ["O", "4i", 0.1736, 0, 0.4306], ["O", "4i", 0.3625, 0, 0.779], ["O", "4i", 0.4256, 0, 0.3678], ["F", "4i", 0.1595, 0, 0.9232]], "relaxed_in": "r²SCAN", "starting_structure": "a calculated one, made by putting other elements into a structure from the Materials Project or the Crystallography Open Database and relaxing it with the learned potential PET-OMat"}, "values": {"conductivity_W_per_m_K": 2.5, "conductivity_by_axis_W_per_m_K": {"a": 2.3, "b": 3.5, "c": 1.8}, "principal_conductivities_W_per_m_K": [1.5, 2.4, 3.5], "isotopically_pure_conductivity_W_per_m_K": 2.5, "conductivity_in_100_nm_grains_W_per_m_K": 2.1, "conductivity_by_axis_within_one_100_nm_grain_W_per_m_K": {"a": 1.9, "b": 3.0, "c": 1.5}, "frequency_below_which_heat_is_carried_in_100_nm_grains_cm-1": {"50%": 80, "90%": 466}, "percent_of_heat_by_the_lowest_three_branches_in_100_nm_grains": 61, "lattice_thermal_diffusivity_mm2_per_s": 0.86, "isochoric_heat_capacity_MJ_per_m3_K": 2.84, "heat_carriers": {"median_free_path_nm": 8.6, "median_speed_km_per_s": 2.8, "median_lifetime_ps": 2.4, "percent_of_heat_capacity_that_carries_half_the_heat": 0.81}, "heat_carriers_along_the_best_direction": {"median_speed_km_per_s": 2.6, "median_lifetime_ps": 1.5, "percent_of_heat_capacity_that_carries_half_the_heat": 1.1}, "heat_carriers_along_the_worst_direction": {"median_speed_km_per_s": 1.8, "median_lifetime_ps": 4.5, "percent_of_heat_capacity_that_carries_half_the_heat": 0.28}, "frequency_below_which_heat_is_carried_cm-1": {"50%": 62, "90%": 399}, "percent_of_heat_by_frequency_cm-1": {"0 to 100": 67, "100 to 200": 11, "200 to 300": 7, "300 to 400": 5, "400 to 500": 3, "500 to 600": 4, "over 600": 4}, "percent_of_heat_by_branch": {"1": 28, "2": 21, "3": 19, "4": 3, "5": 3, "6": 1, "7 to 36": 25}, "modes_that_carry_the_most_heat": [{"branch": 1, "at": "q = (0, 1/15, 0)", "equivalent_wavevectors": 2, "frequency_cm-1": 16, "speed_km_per_s": 2.8, "lifetime_ps": 100, "percent_of_heat": 4.7}, {"branch": 2, "at": "q = (1/5, 0, 0)", "equivalent_wavevectors": 2, "frequency_cm-1": 18, "speed_km_per_s": 2.6, "lifetime_ps": 73, "percent_of_heat": 3.5}, {"branch": 3, "at": "q = (1/5, 0, 0)", "equivalent_wavevectors": 2, "frequency_cm-1": 39, "speed_km_per_s": 5.7, "lifetime_ps": 11, "percent_of_heat": 2.6}, {"branch": 1, "at": "q = (0, 1/15, 1/5)", "equivalent_wavevectors": 4, "frequency_cm-1": 26, "speed_km_per_s": 2.6, "lifetime_ps": 28, "percent_of_heat": 2.4}, {"branch": 1, "at": "q = (1/5, 0, 0)", "equivalent_wavevectors": 2, "frequency_cm-1": 17, "speed_km_per_s": 2.5, "lifetime_ps": 53, "percent_of_heat": 2.3}, {"branch": 1, "at": "q = (0, 0, 1/5)", "equivalent_wavevectors": 2, "frequency_cm-1": 20, "speed_km_per_s": 2.4, "lifetime_ps": 47, "percent_of_heat": 2.1}, {"branch": 3, "at": "q = (1/5, 1/15, 0)", "equivalent_wavevectors": 4, "frequency_cm-1": 54, "speed_km_per_s": 6.0, "lifetime_ps": 4.5, "percent_of_heat": 1.9}, {"branch": 3, "at": "q = (1/5, 0, −1/5)", "equivalent_wavevectors": 2, "frequency_cm-1": 61, "speed_km_per_s": 6.6, "lifetime_ps": 5.8, "percent_of_heat": 1.9}], "heat_capacity_weighted_anharmonic_linewidth_percent_of_frequency": 7.1, "cubic_forces_at_classical_thermal_displacements_percent_of_harmonic": 20, "four_phonon_percent_of_heat_carrying_phonons_scattering": 13, "tunnelling_percent_of_conductivity": 29}, "ground_state": {"method": "r²SCAN", "program": "dft", "energy_above_hull_meV_per_atom": 38, "magnetic_order": "none"}, "notes_on_the_results": {"notes": ["The direction of the lowest principal value lies 19° from the normal to a and b.", "The conductivity would be 11% higher without four-phonon scattering, and unchanged in the relaxation-time approximation.", "Our own correction for the longest sound waves, which phono3py's mesh samples poorly, gives 10% of the conductivity.", "The grains' walls are taken to scatter every phonon. The conductivity in grains includes 0.71 W/(m K) of tunnelling, which was calculated again with the walls' scattering added to the modes' widths. The values by axis within one grain include tunnelling.", "Tunnelling isn't calculated again for the mean values without four-phonon scattering and with one isotope of each element, but is held at 0.71 W/(m K).", "By the fitted force constants, the lowest optical mode at Γ is 115 cm⁻¹, moving the atoms mostly along b, with 85% of its kinetic energy on Y; and the lowest mode of the waves that double the cell, at q = (0, 0, 1/2), is 36 cm⁻¹, moving the atoms mostly along a, with 43% of its kinetic energy on Y, 28% on Ti and 27% on O (10% on O1). Under 40 cm⁻¹ the fit can be off by tens of cm⁻¹, and can hide a weak instability. A mode can be low because its atoms are heavy, so these shares needn't show which atom is held most loosely.", "At 600 K its phonons are strongly damped. Heat then also shifts their frequencies, which is left out, and can change the value by a third or more.", "A separate calculation of its harmonic spectrum, by frozen waves, found no imaginary mode at its own wavevectors."]}, "run_times": {"this_property": ["Drawing of randomly displaced supercells: 2 s on 4 vCPUs (AMD EPYC).", "r²SCAN single point, 84 runs: from 7 s (36 atoms, 12 k-points) to 37 s (48 atoms, 2×2×2 k-mesh) on 4 vCPUs, summing to 26 min.", "r²SCAN single point, 38 runs (60 atoms): from 6 s (6 k-points) to 17 s (8 k-points) on 16 vCPUs, summing to 6.0 min.", "r²SCAN DFPT permittivity and Born charges with their ground state (12 atoms, 72 k-points, further k-points of its own for the field's response): 25 s on 4 vCPUs (Intel Xeon Platinum 8488C).", "phono3py and FourPhonon, phonon Boltzmann transport with three-phonon scattering and randomly sampled four-phonon processes, after a fit of force constants to given forces (12 atoms, 750 three-phonon q-points): 7.7 min on 16 vCPUs (AMD EPYC).", "Together these used 5.4 vCPU-hours."]}}